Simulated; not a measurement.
{"formula": "Sr2ScO3F", "space_group": "P4/nmm", "property": "Seebeck coefficient against doping and temperature", "of": {"carriers": "holes"}, "method": {"name": "Boltzmann equation at a constant relaxation time, on r²SCAN's bands with spin–orbit coupling", "program": "The DFT code and BoltzTraP2 26.3.1", "known_error": "In our only tests with gaps over 1 eV in r²SCAN, on three oxides and TiCoSb, whose gaps reach 2.2 eV, it fell short of all 14 measured coefficients, typically by a third. Our checks add no k-points between the lines that a note describes, so a value can occasionally be off by several times what they show, above all where many bands cross near an edge, as in a supercell."}, "notes": ["Each mass is that of one parabolic band with as many holes and the same conductivity or Seebeck coefficient.", "While one sign of carrier conducts, the coefficient depends on how the relaxation time changes with energy, and not on its length. The second set of values has scattering in proportion to the density of states, which in doped crystals missed measurements by more, nearly always falling short, and sometimes had the wrong sign.", "Doping only moves the Fermi level in the static crystal's bands, which is crude at 10²¹ per cm³. Phonon drag and polarons are left out, and whether the crystal can be so doped or so heated isn't calculated.", "The remaining notes are on the crystal's structure and ground state.", "The gap in r²SCAN is typically 20 to 30% too narrow, by our tests."], "caution": "Some of these results are doubtful; see the notes after them.", "values": {"net_doping_per_cm3": [1e+18, 1e+19, 1e+20, 1e+21], "seebeck_coefficient_microvolt_per_K": {"300 K": [625, 426, 228, 56], "600 K": [696, 498, 301, 128], "900 K": [759, 561, 364, 187]}, "seebeck_coefficient_with_scattering_by_density_of_states_microvolt_per_K": {"300 K": [619, 421, 222, 37], "600 K": [668, 470, 270, 69], "900 K": [701, 503, 304, 107]}, "seebeck_coefficient_by_axis_microvolt_per_K": {"a": {"300 K": [625, 426, 228, 56], "600 K": [696, 498, 301, 128], "900 K": [759, 561, 364, 186]}, "c": {"300 K": [null, null, null, 374], "600 K": [1005, 806, 600, 327], "900 K": [952, 753, 551, 321]}}, "conductivity_over_relaxation_time_1e18_per_ohm_m_s": {"300 K": [0.016, 0.16, 1.6, 14], "600 K": [0.015, 0.15, 1.5, 13], "900 K": [0.013, 0.13, 1.3, 12]}, "conductivity_over_relaxation_time_by_axis_1e18_per_ohm_m_s": {"a": {"300 K": [0.024, 0.24, 2.4, 21], "600 K": [0.022, 0.22, 2.2, 20], "900 K": [0.02, 0.2, 2.0, 18]}, "c": {"300 K": [null, null, null, 0.003], "600 K": [5.1e-06, 5.1e-05, 0.00057, 0.015], "900 K": [1.5e-05, 0.00015, 0.0016, 0.023]}}, "fermi_level_below_the_valence_band_top_eV": {"300 K": [-0.14, -0.08, -0.01, 0.13], "600 K": [-0.31, -0.19, -0.07, 0.11], "900 K": [-0.51, -0.33, -0.15, 0.07]}, "conductivity_mass_in_electron_masses": {"300 K": [1.8, 1.8, 1.8, 2.0], "600 K": [1.9, 1.9, 1.9, 2.1], "900 K": [2.1, 2.1, 2.1, 2.3]}, "seebeck_mass_in_electron_masses": {"300 K": [2.8, 2.8, 2.6, 1.9], "600 K": [2.4, 2.4, 2.4, 2.4], "900 K": [2.6, 2.6, 2.6, 2.8]}, "highest_power_factor_over_relaxation_time_1e10_W_per_m_K2_s": {"300 K": 9.0, "600 K": 22, "900 K": 43}, "doping_at_that_power_factor_per_cm3": {"300 K": 2e+20, "600 K": 1e+21, "900 K": 1e+21}, "seebeck_coefficient_at_that_power_factor_microvolt_per_K": {"300 K": 170, "600 K": 128, "900 K": 187}, "gap_of_these_bands_eV": 4.29}, "structure": {"origin_choice": 2, "cell": {"a": 4.044, "c": 12.876}, "sites": [["Sr", "2c", 0.25, 0.25, 0.104], ["Sr", "2c", 0.25, 0.25, 0.378], ["Sc", "2c", 0.25, 0.25, 0.7626], ["O", "2c", 0.25, 0.25, 0.9175], ["O", "4f", 0.75, 0.25, 0.2613], ["F", "2c", 0.25, 0.25, 0.5691]], "relaxed_in": "r²SCAN", "starting_structure": "a calculated one, made by putting other elements into a structure from the Materials Project or the Crystallography Open Database and relaxing it with the learned potential PET-OMat"}, "ground_state": {"method": "r²SCAN", "program": "dft", "energy_above_hull_meV_per_atom": 18, "magnetic_order": "none"}, "notes_on_the_results": {"notes": ["The bands have a gap of 4.29 eV, against a gap of 4.29 eV without spin–orbit coupling.", "The sums count the calculated bands' states within 1.2 eV of the band edges, with BoltzTraP2's limit on the Fermi function's argument (fd._FD_XMAX) set to 60. For the second set, our script finds the mean squared velocity at each energy in bins of 0.005 meV, on up to eight randomly shifted k-meshes.", "BoltzTraP2 interpolated the bands from 189 k-points that symmetry leaves distinct, and misses further points near the edges by about 1 meV. The crystal's lattice planes lie up to 12.9 Å apart, so each k-point near a band edge was put on a line of 12 across the zone, at right angles to those planes. As a check, the sums were repeated with lines of half as many, and with a Fourier series that is smoother from one line to the next, each time with other random shifts. That changes the given tables of Seebeck coefficients and conductivities by 3% or less, with a coefficient's size taken as at least 86 μV/K and at most 500. Any that it changes by over 5%, or doesn't give, is null, as is an axis's coefficient wherever its conductivity is. So is any mass or power factor that rests on one, or itself changes by over 10%, or whose best doping isn't settled.", "The values without an axis are for grains of all orientations side by side. It can conduct under 5% as well along c as it does at best, so the coefficient there is of little use.", "The highest power factor is sought among the dopings of 10¹⁷ to 10²¹ per cm³ that give the coefficient the carriers' own sign, and leave the Fermi level within 0.5 eV of the gap. At 600 and 900 K it is still rising at one of those limits."]}, "run_times": {"this_property": ["r²SCAN+SOC single point with band energies, 3 runs (14 atoms, 50 k-points): from 6 s (bands at 5 k-points) to 36 s (bands at 78 k-points) on 16 vCPUs, summing to 55 s.", "r²SCAN+SOC single point with band energies (14 atoms, 50 k-points, bands at 114 k-points): 2.2 min on 4 vCPUs (Intel Xeon).", "BoltzTraP2, band interpolation and Boltzmann transport, 3 runs (14 atoms, 14 bands): from 22 s (117 irreducible k-points) to 23 s (189 irreducible k-points) on 4 vCPUs (AMD EPYC), summing to 68 s.", "Together these used 28 vCPU-minutes."]}}